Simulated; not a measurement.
{"step": "SiH* → H* + Si*", "face": "Mo(110)", "about": "Part of a network of reactions for the thermal atomic layer deposition of Mo on itself. The slab was cut from the crystal at rev-vdW-DF2's lattice (a = 3.149 Å), and is 6.7 Å thick, with its lowest 50% of atoms held. In rev-vdW-DF2's tests of this slab with Cl, CO and an adatom, a finer k-mesh than the energies' moved an energy of adsorption by up to 0.03 eV (1.5%), a wider cell (where the site was the same) by 0.02 eV (0.8%), and more held layers by 0.02 eV (0.9%), where the percentages are of those energies' mean size. ", "method": "Plane-wave PAW DFT in our DFT code. rev-vdW-DF2 made the structures and vibrations, from starts that learned potentials proposed, and r²SCAN+rVV10, optB88-vdW and RPBE are single points on those structures. optB88-vdW is close kin to rev-vdW-DF2, so their agreement shows little, and RPBE has no dispersion, so it binds large fragments too weakly. A star marks what is adsorbed. Each fragment is alone in its cell on a clean face, where a film that grows is crowded and rough. Energies are electronic, with no zero-point energy unless they say so. The slab is Mo64, with its lowest 32 atoms held, in a cell of 1.12 nm² by 22.5 Å, with a dipole correction. Its k-mesh is 2×2 shifted for structures and 3×3 for energies, which are extrapolated from a Gaussian smearing of 0.2 eV. Each energy had a search for lower electronic states. rev-vdW-DF2's also tested for a magnet, and the other methods have spin only where it found one. Wavenumbers are with the slab held still, so by the reduced mass the stretch of a bond to one of its atoms is too low, by up to about half where that atom is much the lighter. Reactants and products are each at their lowest found, and apart, from runs that aren't among those timed here. Atoms count as bonded within 1.22 times the sum of their covalent radii plus 0.1 Å, and hollows of different stacking aren't told apart.", "search": "The learned potential PET-MAD began 18 scans and 40 guesses with the bonds half made, and refined the lowest, which it also tried at 24 other places. DFT tried 2 of the lowest paths, and a lower one may exist. Moves between sites and conformers are taken to be faster than the step. One calculator jumped between all these structures, which is the likely cause of any warning on its trajectory's energy.", "known_errors": ["Against 15 barriers of small molecules on Ru, Rh, Ir and NiAl, derived from measurements (three are those of functionals that match molecular beams, one of them RPBE), the mean absolute error was 0.41 eV (46% of the mean size) in rev-vdW-DF2, 0.50 (55%) in r²SCAN+rVV10, 0.35 (39%) in optB88-vdW and 0.16 (18%) in RPBE. On average rev-vdW-DF2 put the 7 from the gas 0.56 eV (77%) too low, the 5 splittings on the surface 0.29 eV (31%) too low and the 3 recombinations 0.28 eV (22%) too high. In rev-vdW-DF2, 29 differences between them of over 0.2 eV (0.87 on average) were 58% off, and 86% had the right sign. So rev-vdW-DF2 missed our pass mark (0.2 eV and 25%, with differences under 50% off and 85% right in sign). RPBE met it. Trends between faces are barely tested. No measured case had a halogen, a precursor or a large ligand, or was on Mo or a silicide.", "A random 162 steps were searched again on PET-MAD alone, about three times as hard and from another seed. In rev-vdW-DF2 its top was over 0.1 eV lower (about 14% of a typical barrier) in 24, and that much higher in 11. Only 10 of the lower ones were converged saddles that lead to the products, and those were at most 0.5 eV lower.", "As a test of the program alone, VASP made r²SCAN+rVV10 single points on the same structures for 1099 steps of smaller fragments without spin. Its barriers differed from our DFT code's by a mean 0.004 eV (0.6% of their mean size), and by at most 0.03."], "outcome": "The top is a saddle that was converged on DFT's forces, with a negative curvature along its mode. DFT relaxations from its two sides gave the structures before and after it. Those could stop at 0.05 eV/Å, so either may be a shelf and no true minimum.", "top_above_the_reactants_eV": {"rev-vdW-DF2": 0.33, "r²SCAN+rVV10": 0.41, "optB88-vdW": 0.35, "RPBE": 0.41, "range": "0.08 eV, 21% of their mean size (0.08 eV without RPBE)"}, "reaction_energy_eV": {"rev-vdW-DF2": -0.37, "r²SCAN+rVV10": -0.38, "optB88-vdW": -0.34, "RPBE": -0.27, "range": "0.11 eV, 32% of their mean size (0.04 eV without RPBE)", "signs": "agree"}, "rates": {"about": "By transition-state theory, at kT/h over the highest in free energy of the top and the two sides, with no tunnelling, diffusion or count of equivalent paths. Where two fragments meet, a constant is per site, and is to be multiplied by both coverages. The adsorbate's atoms vibrate harmonically on a rigid slab, with imaginary modes and those under 50 cm⁻¹ raised to that, which understates the entropy of what is loosely bound.", "°C": [200, 300, 400], "forward": {"rev-vdW-DF2_zero_point_change_to_the_top_eV": -0.07, "rev-vdW-DF2_prefactor_over_the_top_at_300_°C_per_s": "8.4e+12", "log10_rate_constant_per_s": {"rev-vdW-DF2": [10.1, 10.6, 11.0], "r²SCAN+rVV10": [9.3, 9.9, 10.4], "optB88-vdW": [9.8, 10.4, 10.8], "RPBE": [9.2, 9.9, 10.4], "range": [0.9, 0.7, 0.6], "range_without_RPBE": [0.8, 0.7, 0.6]}}, "backward": {"rev-vdW-DF2_zero_point_change_to_the_top_eV": -0.05, "rev-vdW-DF2_prefactor_over_the_top_at_300_°C_per_s": "1.4e+13", "log10_rate_constant_per_s": {"rev-vdW-DF2": [6.2, 7.5, 8.4], "r²SCAN+rVV10": [5.2, 6.7, 7.7], "optB88-vdW": [6.3, 7.5, 8.4], "RPBE": [6.4, 7.6, 8.5], "range": [1.2, 0.9, 0.8], "range_without_RPBE": [1.1, 0.8, 0.7]}}}, "in_rev-vdW-DF2": {"apart": {"SiH*": "Si to 4 Mo", "H*": "H to 3 Mo", "Si*": "Si to 4 Mo"}, "along_the_path": {"before": {"eV_against_the_top_on_the_structures_mesh": -0.02, "parting_Si1–H2_Å": 1.76, "bonded": "Si to 4 Mo; H to 1 Mo"}, "top": {"eV_against_the_top_on_the_structures_mesh": 0.0, "parting_Si1–H2_Å": 2.07, "bonded": "Si to 4 Mo; H to 1 Mo"}, "after": {"eV_against_the_top_on_the_structures_mesh": -0.76, "parting_Si1–H2_Å": 3.87, "bonded": "Si to 4 Mo; H to 3 Mo"}}, "at_the_top": {"bonds_to_the_slab_Å": {"Si1–Mo(s)": [2.47, 2.47, 2.58, 3.1], "H2–Mo(s)": [1.79]}, "bader_charge_e": -0.45, "bader_charges_e": {"Si1": -0.11, "H2": -0.34}, "work_function_eV": {"clean": 4.84, "with_it": 4.91}, "d_band_centre_of_the_bonded_atoms_when_clean_eV": -0.21, "largest_move_of_a_slab_atom_Å": 0.09, "wavenumbers_cm-1": "473i 162 228 311 372 1533", "structure_Å": "Si1 0.00 0.00 1.81; H2 -1.69 1.19 1.87; Mo(s) -0.66 -1.55 0.01; Mo(s) -1.57 1.11 0.08; Mo(s) 2.08 -1.47 0.06; Mo(s) 1.24 1.13 0.01"}}, "run_times": ["a search for a fragment's poses with the learned potential PET-MAD (66 atoms): 51 s on 16 vCPUs (AMD EPYC).", "a search for a step's saddles with the learned potential PET-MAD (66 atoms): 449 s on 16 vCPUs (AMD EPYC).", "rev-vdW-DF2 search for a saddle and its ends in our DFT code, with the learned potential PET-MAD choosing the steps (66 atoms): 390 s on 16 vCPUs (AMD EPYC).", "rev-vdW-DF2 relaxation of a slab in our DFT code (64 atoms): 29 s on 16 vCPUs (AMD EPYC).", "rev-vdW-DF2 single point on a slab in our DFT code, with a search for lower electronic states, 3 runs (64 to 66 atoms): 19 to 260 s each on 16 vCPUs (AMD EPYC).", "r²SCAN+rVV10 single point on a slab in our DFT code, with a search for lower electronic states, 2 runs (64 to 66 atoms): 115 to 123 s each on 16 vCPUs (AMD EPYC).", "optB88-vdW single point on a slab in our DFT code, with a search for lower electronic states, 2 runs (64 to 66 atoms): 37 to 50 s each on 16 vCPUs (AMD EPYC).", "RPBE single point on a slab in our DFT code, with a search for lower electronic states, 2 runs (64 to 66 atoms): 30 to 32 s each on 16 vCPUs (AMD EPYC).", "rev-vdW-DF2 force constants of an adsorbate by finite differences in our DFT code (66 atoms): 120 s on 16 vCPUs (AMD EPYC)."]}